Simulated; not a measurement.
{"formula": "ZnSnSbP", "space_group": "I2_12_12_1", "property": "lattice thermal conductivity", "of": {"temperature_K": 600}, "method": {"name": "the phonons' Boltzmann equation with three-phonon, four-phonon and isotope scattering, and wave-like tunnelling between branches, on forces from r²SCAN+rVV10", "program": "The DFT code, phono3py 4.13 and FourPhonon 1.3, with our own scripts for the force constants", "known_error": "In our test of r²SCAN near 300 K on 44 crystals that are bonded in three dimensions, it lay typically 13% above single crystals' measured values and 50% above polycrystals', and one in ten was off by a factor of 2."}, "notes": ["Sb and P are ordered here on sites with like surroundings, over which a real sample may mix them at random. The conductivity is the ordered model's. Scattering by disorder is left out, so the disordered alloy's may be several times lower, above all where it mixes unlike masses.", "The conductivity is a mean over directions, for the perfect lattice as it is at 0 K, whether or not that survives to this temperature.", "The force constants were fitted to the forces in 178 randomly displaced supercells, without the long-range forces of Born charges, for which the crystal's gap in r²SCAN+rVV10 is too narrow.", "The strongest bonds set the cubic forces' share, which says little of a loosely held atom.", "The carriers' medians are weighted by the heat that each mode carries, and that of the free path needn't be the product of the other two. These medians follow whichever modes still carry the heat, so more scattering can raise them.", "Branches are counted from the lowest at each wavevector.", "The phonons' mesh has 1,210 wavevectors, and a listed mode's share of the heat is that of all its equivalent wavevectors together. The modes nearest Γ also stand for the longer waves that the mesh misses, so their shares, and those of the lowest frequencies, depend on the mesh. The four-phonon rates are sampled at random, so the lifetime and share of a mode that is scattered mostly that way can be far off.", "Tunnelling between branches is in the conductivity, and is left out of the shares of the heat and of the medians.", "The grains' walls are taken to scatter every phonon. The values by axis within one grain have the bulk crystal's tunnelling.", "Wavevectors q are in the reciprocal axes of the conventional cell.", "The values leave out spin–orbit coupling.", "The remaining notes are on the crystal's structure and ground state.", "The ground state's two gaps alone don't show whether spin–orbit coupling has inverted the bands.", "With spin–orbit coupling a gap in r²SCAN+rVV10 is usually too narrow, unless the bands are inverted, so it needn't be nearer the real one than the gap without."], "caution": "The crystal's structure or ground state is in some doubt; see the notes after the results.", "structure": {"cell": {"a": 5.919, "b": 5.958, "c": 12.005}, "sites": [["Zn", "4c", 0, 0.25, 0.1041], ["Sn", "4c", 0, 0.25, 0.6178], ["Sb", "4a", 0.2104, 0, 0.25], ["P", "4b", 0.25, 0.487, 0]], "relaxed_in": "r²SCAN+rVV10", "starting_structure": "a calculated one from the Open Quantum Materials Database"}, "values": {"conductivity_W_per_m_K": 5.6, "conductivity_by_axis_W_per_m_K": {"a": 5.7, "b": 6.4, "c": 4.8}, "isotopically_pure_conductivity_W_per_m_K": 5.7, "conductivity_in_100_nm_grains_W_per_m_K": 3.1, "conductivity_by_axis_within_one_100_nm_grain_W_per_m_K": {"a": 3.3, "b": 3.6, "c": 2.5}, "frequency_below_which_heat_is_carried_in_100_nm_grains_cm-1": {"50%": 49, "90%": 99}, "percent_of_heat_by_the_lowest_three_branches_in_100_nm_grains": 66, "lattice_thermal_diffusivity_mm2_per_s": 3.6, "isochoric_heat_capacity_MJ_per_m3_K": 1.54, "heat_carriers": {"median_free_path_nm": 84, "median_speed_km_per_s": 2.1, "median_lifetime_ps": 34, "percent_of_heat_capacity_that_carries_half_the_heat": 1.0}, "frequency_below_which_heat_is_carried_cm-1": {"50%": 40, "90%": 78}, "percent_of_heat_by_frequency_cm-1": {"0 to 20": 11, "20 to 40": 39, "40 to 60": 31, "60 to 80": 10, "80 to 100": 4, "100 to 120": 2, "over 120": 3}, "percent_of_heat_by_branch": {"1": 28, "2": 26, "3": 25, "4": 3, "5": 3, "6": 2, "7 to 24": 12}, "modes_that_carry_the_most_heat": [{"branch": 3, "at": "q = (0, 1/11, 0)", "equivalent_wavevectors": 2, "frequency_cm-1": 21, "speed_km_per_s": 4.1, "lifetime_ps": 160, "percent_of_heat": 2.7}, {"branch": 3, "at": "q = (1/11, 0, 0)", "equivalent_wavevectors": 2, "frequency_cm-1": 21, "speed_km_per_s": 4.0, "lifetime_ps": 160, "percent_of_heat": 2.7}, {"branch": 3, "at": "q = (0, 0, 1/5)", "equivalent_wavevectors": 2, "frequency_cm-1": 23, "speed_km_per_s": 4.1, "lifetime_ps": 120, "percent_of_heat": 2.5}, {"branch": 3, "at": "q = (1/11, 1/11, 0)", "equivalent_wavevectors": 4, "frequency_cm-1": 33, "speed_km_per_s": 4.3, "lifetime_ps": 72, "percent_of_heat": 2.4}, {"branch": 3, "at": "q = (1/11, 1/11, 1/5)", "equivalent_wavevectors": 8, "frequency_cm-1": 41, "speed_km_per_s": 4.3, "lifetime_ps": 35, "percent_of_heat": 2.1}, {"branch": 3, "at": "q = (0, 1/11, 1/5)", "equivalent_wavevectors": 4, "frequency_cm-1": 33, "speed_km_per_s": 4.2, "lifetime_ps": 61, "percent_of_heat": 2.0}, {"branch": 1, "at": "q = (0, 1/11, 1/5)", "equivalent_wavevectors": 4, "frequency_cm-1": 15, "speed_km_per_s": 2.0, "lifetime_ps": 210, "percent_of_heat": 1.5}, {"branch": 1, "at": "q = (1/11, 0, 1/5)", "equivalent_wavevectors": 4, "frequency_cm-1": 15, "speed_km_per_s": 2.0, "lifetime_ps": 200, "percent_of_heat": 1.5}], "heat_capacity_weighted_anharmonic_linewidth_percent_of_frequency": 1.8, "cubic_forces_at_classical_thermal_displacements_percent_of_harmonic": 26, "four_phonon_percent_of_heat_carrying_phonons_scattering": 24, "tunnelling_percent_of_conductivity": 2}, "ground_state": {"method": "r²SCAN+rVV10", "program": "dft", "energy_above_hull_meV_per_atom": 56, "magnetic_order": "none"}, "notes_on_the_results": {"notes": ["The conductivity would be 36% higher without four-phonon scattering, and 1% lower in the relaxation-time approximation.", "Our own correction for the longest sound waves, which phono3py's mesh samples poorly, gives 11% of the conductivity.", "Tunnelling isn't calculated again for the mean values without four-phonon scattering, with one isotope of each element and in grains, but is held at 0.12 W/(m K).", "By the fitted force constants, the lowest optical mode at Γ is 60 cm⁻¹, with 43% of its kinetic energy on Sn, 25% on Zn, 21% on Sb and 11% on P; and the lowest mode of the waves that double the cell, at q = (1/2, 1/2, 0), is 40 cm⁻¹, with 58% of its kinetic energy on Sb, 27% on Sn and 14% on Zn.", "A separate calculation of its harmonic spectrum, by frozen waves, found no imaginary mode at its own wavevectors.", "The remaining notes are on the crystal's structure and ground state.", "In r²SCAN+rVV10, a gap as narrow as this crystal's is often half the real one, or less."]}, "run_times": {"this_property": ["Drawing of randomly displaced supercells: 2 s on 4 vCPUs (AMD EPYC).", "r²SCAN+rVV10 single point, 182 runs: from 12 s (32 atoms, 18 k-points) to 1.8 min (40 atoms, 60 k-points) on 16 vCPUs, summing to 79 min.", "phono3py and FourPhonon, phonon Boltzmann transport with three-phonon scattering and randomly sampled four-phonon processes, after a fit of force constants to given forces (8 atoms, 1,210 three-phonon q-points): 2.6 min on 16 vCPUs (Intel Xeon).", "Together these used 22 vCPU-hours."]}}